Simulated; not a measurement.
{"film": "amorphous In–Ga–Zn oxide (In:Ga:Zn = 5:1:6)", "defect": "an oxygen vacancy", "method": "Plane-wave PAW DFT in VASP 6.6.1, with the potentials In_d, Ga_d_GW, Zn, O and H, at 450 eV, in a periodic amorphous cell of about 72 metal atoms, made self-consistent at the one k-point (¼, ¼, ¼). Each run begins with a rough one in PBEsol, which in a charged cell gives a BRMIX warning, as it starts from neutral atoms. Every run is a single point at a structure that r²SCAN relaxed in our DFT code, in a cell that a learned potential had quenched. A defect's structure is a minimum from a search about one site. It needn't be the lowest there, nor its charge the stable one. The cell has one defect for about 100 O, and a uniform background cancels any charge. Its O are matched to the perfect film's by the least movement, which also names any vacant site, and a distance from the defect is from the nearest of that site and its H. r²SCAN and LAK are meta-GGAs, and HSE06 is a screened hybrid. A shift is a core electron's binding energy, as XPS sees it, less its element's mean in the perfect cell. An initial-state shift has no hole, and is that of the depth of r²SCAN's 1s level, for the metals too. A shift with the hole comes from the cost in total energy of taking an electron from one atom's O 1s, In 3d, Ga 2p or Zn 2p shell and out of the cell, while the valence electrons relax, without spin, and the atoms and the other core electrons are held. That cost less the 1s level's depth is set against its mean over eight O, or two atoms of that metal, drawn at random from the perfect cell, and the difference is added to the initial-state shift. A defect's cell is aligned with the perfect one on the levels of the half of the atoms that lie furthest from the defect. The atoms described are any hydroxyl's O, the nearest metal to any H on metal and, where electrons are trapped, the nearby metal or pair of metals whose spheres gain most s electrons in r²SCAN. Beside an H, those must also match the metals that hold the electrons in our DFT code. If that leaves no O or no metal, the most changed one is added, which is that within 4 Å whose 1s level the defect moves most, up or down. In, Ga and Zn count as bonded to O within 2.65, 2.35 and 2.5 Å, and to H within 2.45, 2.2 and 2.25, and H to O within 1.3.", "film's_making": "The film is modelled by 7 cubic, periodic and stoichiometric cells of 162 atoms, with no surface and no hydrogen of their own. A learned potential cooled each from a melt, at 10 K/ps from 1,900 to 700 K, at no pressure. 1 more of this film's cells was dropped for beginning to crystallise. r²SCAN relaxed the cells to zero pressure, though a cube keeps a shear stress of about 1 GPa, and aged them: it put a vacancy (neutral, and +2) or a proton at each O, or a hydride beside each metal atom, relaxed, undid that and relaxed again, and kept any form that was over 0.04 eV lower with no O–O or metal–metal bond. A wider search can still find lower ones. A sputtered or ALD film isn't made so, and its structure may differ.", "known_errors": "An initial-state shift can have the wrong sign beside a defect: in our first 450 or so defects, r²SCAN's hole added 0.4 to 1.0 eV at a hydroxyl, and took 0.3 to 1.0 eV from a metal with trapped electrons, 0.2 ± 0.1 from a hydride's metal and 0.1 ± 0.2 from an O beside a vacancy. Beside a charged defect that was alone, with no free carriers, the shifts would be roughly 0.2 eV higher for each positive charge and lower for each negative one, which can be 100% of them, and that isn't added. The few drawn atoms leave the zero of the shifts with a hole unsure by about 0.04 eV, or 8% of a shift of 0.5 eV. In five defects' cells, a cutoff of 600 eV or four k-points moved r²SCAN's shifts by at most 0.01 eV, or 2% of their mean size. Between gases, such shifts were within about 5% of those of PySCF with all electrons, though each metal had only two or three gases. No larger cell was tried, and no second code has repeated a film.", "lab_check": "Against hydroxyls' measured O 1s shifts in eight crystalline hydroxides and oxyhydroxides, r²SCAN's were 14% (0.16 eV) off on average, mostly too small, which passes our bar of 25%. LAK's and HSE06's were 12% off. In amorphous InGaZnO₄, ZnGa₂O₄ and ZnAl₂O₄, seven separations of O 1s from a metal's line, less the same in that metal's own oxide, were 92% (0.23 eV) off in r²SCAN, which misses that bar, though the sources themselves scatter by 0.1 to 0.3 eV. The shifts of metal–metal bonds in GaSe and InSe had the right sign and were 33% too small, but are too few for a test. No shift at a vacancy or a hydride was checked.", "series": "XPS shifts: oxygen vacancies in amorphous In–Ga–Zn oxide (In:Ga:Zn = 5:1:6)", "cell": {"name": "cell 3, site 79", "atoms_with_no_defect": "In30 Ga6 Zn36 O90", "side_Å": 12.78, "film's_density_g/cm³": 6.14}, "charge": "+2", "metals_about_the_vacant_site_in_the_perfect_film": "In2Zn2", "atoms_within_4_Å_of_the_defect_or_described_below,_by_their_numbers_in_this_cell,_xyz_in_Å": "the vacant site: 0.00 0.00 0.00; O 89: -0.71 -1.37 -0.81; In 8: 0.38 -0.19 -2.16; Zn 39: -0.03 -2.06 0.83; Zn 65: 1.07 0.25 1.96; In 14: -1.11 2.02 -0.18; O 82: -0.13 1.81 1.62; O 145: 0.28 1.78 -1.69; O 158: 1.73 -1.45 1.38; O 72: 3.16 0.47 -1.03; O 140: -3.07 1.46 -0.02; O 92: -1.24 -2.17 2.45; O 117: 2.57 1.52 1.90; Zn 62: -2.18 -2.51 -1.49; O 116: 1.90 -1.29 -2.84; Ga 31: -3.70 -0.23 -0.09; O 95: -3.29 -0.86 -1.82; Zn 71: 1.32 3.16 1.78; O 93: 0.56 0.13 3.84; Ga 35: 3.77 1.02 0.62", "about_this_form": ["The film doesn't go back once this defect is undone, so its changes include a lasting rearrangement."], "atoms": [{"line": "O 1s of atom 89", "is": "the most changed O within 4 Å", "neighbours_(and_how_many_O_each_metal_has)": "Zn at 1.91 Å (4 O), Zn at 1.98 Å (4 O), In at 2.10 Å (4 O)", "from_the_defect_Å": 1.74, "in_the_perfect_film": "Zn at 1.87 Å (4 O), Zn at 1.87 Å (4 O), Zn at 1.93 Å (4 O)", "moved_from_there_Å": 1.35, "initial-state_shift_in_r²SCAN_eV": 0.2, "of_which_the_change_from_the_perfect_film_eV": 0.91, "shift_with_the_hole_eV": {"r²SCAN": 0.08, "LAK": 0.12, "HSE06": 0.1}}, {"line": "In 3d of atom 14", "is": "the most changed metal within 4 Å", "neighbours": "O at 2.04, 2.06, 2.06 and 2.06 Å; nearest metal Zn at 3.08 Å", "from_the_defect_Å": 2.31, "in_the_perfect_film": "O at 2.07, 2.09, 2.11, 2.12 and 2.19 Å; nearest metal Zn at 3.06 Å", "moved_from_there_Å": 0.14, "initial-state_shift_in_r²SCAN_eV": 0.02, "of_which_the_change_from_the_perfect_film_eV": 0.44, "shift_with_the_hole_eV": {"r²SCAN": 0.02, "LAK": -0.01, "HSE06": 0.07}}], "other_atoms_within_4_Å": {"columns": "the atom (and its neighbours), its distance from the defect in Å, its initial-state shift in r²SCAN, and the change in that from the perfect film, in eV", "rows": ["In 8 (4 O) 2.20 0.19 0.11", "Zn 39 (4 O) 2.23 0.14 0.28", "Zn 65 (4 O) 2.25 0.20 -0.04", "O 82 (In2Zn2) 2.43 0.40 0.52", "O 145 (In2Zn) 2.47 0.21 0.58", "O 158 (InZn2) 2.65 0.04 0.28", "O 72 (In2Ga, was In3Ga) 3.36 0.07 -0.37", "O 140 (InGaZn) 3.40 -0.37 0.19", "O 92 (InGaZn2) 3.50 0.41 -0.13", "O 117 (GaZn3) 3.54 0.15 0.00", "Zn 62 (4 O) 3.64 0.59 0.41", "O 116 (In2Zn) 3.66 0.01 0.27", "Ga 31 (4 O) 3.71 -0.09 0.01", "O 95 (InGaZn2) 3.86 0.15 -0.17", "Zn 71 (5 O) 3.86 0.17 0.18", "O 93 (InZn3) 3.88 -0.11 -0.38", "Ga 35 (4 O) 3.95 -0.05 0.10"]}, "initial-state_shifts_in_r²SCAN_of_the_cell's_89_O": {"mean_change_from_the_perfect_film_of_the_11_within_4_Å_eV": 0.16, "greatest_eV": {"here": 0.92, "at_the_same_sites_in_the_perfect_film": 0.88}, "number_over_+0.8_eV": {"here": 3, "at_the_same_sites_in_the_perfect_film": 2}}, "rough_addition_to_the_shifts_beside_the_defect_if_it_were_alone,_with_no_background_or_free_carriers,_as_a_point_charge_in_the_film's_calculated_static_permittivity_eV": 0.39, "mean_seconds_for_one_hole_on_16_vCPUs,_with_the_last_two_starting_from_r²SCAN's_orbitals": {"the start in PBEsol": 234, "r²SCAN": 386, "LAK": 496, "HSE06": 2648}, "run_times": ["r²SCAN ground state, with core levels and field gradients, in VASP, 2 runs (161 to 162 atoms): 580 to 588 s each on 16 vCPUs (AMD EPYC).", "single points with a core hole in r²SCAN, then LAK, then HSE06, in VASP, 2 runs (161 atoms): 3,276 to 4,255 s each on 16 vCPUs (AMD EPYC, Intel Xeon).", "LAK ground state, with core levels and field gradients, in VASP (161 atoms): 645 s on 16 vCPUs (Intel Xeon).", "HSE06 ground state, with core levels and field gradients, in VASP (161 atoms): 1,781 s on 16 vCPUs (AMD EPYC)."]}